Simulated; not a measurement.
{"material": "amorphous SiO₂/largely crystalline HfO₂ with an oxide layer of 50% La and 50% Sm", "family": "dipole layers between amorphous silica and largely crystalline hafnia", "design": {"dopant": "La", "codopant": "Sm", "share": 50}, "added_cations_1e14_per_cm2": {"La": 3.63, "Sm": 3.63}, "method": "Learned potentials made this structure. NEP89 quenched the two films, and PET-MAD relaxed them, and then, with every mass set to 25 u, melted the middle of the stack at 5000 K, held it at 3200 K for 4.5 ps, cooled it to 1400 K in 9 ps and then to 100 K, and relaxed it. r²SCAN in our DFT code at 500 eV (PAW, Γ point, dipole correction) then relaxed it for up to 12 steps, towards 0.12 eV/Å. Atoms tagged 0 stayed where the potentials put them, and those tagged 2 moved as one body. The undoped stacks' and crystalline oxides' values were calculated beforehand in our DFT code, with the same PAW files. A threshold shift is the vacuum step of a blank, which is the same stack with a layer of HfO₂, less this stack's. The learned potential is poor for open 4f shells, so it melted Y in place of Sm, and only the DFT relaxation tells the two apart. There Sm is trivalent, with its 4f electrons held in the core, so their levels are left out of the gap.", "check_against_measurements": "This method missed its check: for six elements, differences between mean shifts were 0.32 V off, where 0.25 was allowed and predicting no change gives 0.44. That supports a large change's direction, and not its size. The other quantities are unchecked. No measured shift was compared for Sm.", "limits": "There is no silicon channel, gate metal or fixed charge, and the layer was put at the interface by hand. The potentials have no explicit long-range electrostatics. PET-MAD's energies favour large dipoles more than r²SCAN's do, so it probably exaggerates differences between layers. The slab's free faces can set its gap. The melt's height is fixed by an assumed volume for each oxide, which the added thickness mostly repeats.", "note": "This is one small glass. Its step scatters from glass to glass by 0.6 to 1.2 V, depending on the layer, so only the mean of many is a prediction. A state's shares are as our DFT code divides it among the atoms, and another division would give other shares.", "caution": "Some of these results are doubtful; see the notes after them.", "zero_of_the_shifts": "The blank only adds HfO₂ to HfO₂, which should shift nothing, yet its vacuum step lies 0.26 ± 0.05 V from that of the stack with no layer, for an unknown cause. So the zero of these shifts is unsure by about that much, and those from the blank were mostly more negative than the measured ones.", "threshold_shift_of_all_cells_V": {"mean": -0.546, "standard_error": 0.072, "cells": 128, "mean_from_the_stack_with_no_layer": -0.282}, "r2SCAN": {"vacuum_step_hafnia_less_silica_eV": -0.513, "slab_gap_eV": 4.057, "highest_filled_state_shares": {"Si": 0.0, "O": 0.94, "Hf": 0.06, "La": 0.0, "Sm": 0.0}, "lowest_empty_state_shares": {"Si": 0.05, "O": 0.47, "Hf": 0.03, "La": 0.15, "Sm": 0.31}, "threshold_shift_V": -1.399, "largest_force_left_eV_per_angstrom": 0.056, "dopants": {"La": {"effective_coordination_number": 5.42, "oxygen_bond_angstrom": 2.452, "share_of_its_oxygens_on_Si": 0.48, "share_of_its_oxygens_on_Hf": 0.52}, "Sm": {"effective_coordination_number": 5.3, "oxygen_bond_angstrom": 2.325, "share_of_its_oxygens_on_Si": 0.48, "share_of_its_oxygens_on_Hf": 0.52}}, "Si_O_Si_bridges": 42, "oxygens_on_one_Si": 12, "O_O_bonds": 0}, "structure_from_the_learned_potentials": {"cell_angstrom": [10.5, 10.5, 29.0], "elements": "Si Si O O O O Si Si O Si Si Si O O Si O O O O O Si Si Si O Si Si O O Si Si O Si O O O O O Si Si O O O O O O O O O O O Si O Si O O O Si O O O Si O O O O O O O O Si Si O O O O O O O O Hf Hf O Hf Hf O O Hf O O Hf Hf O O O Hf O O O O O O O Hf O O Hf Hf Hf Hf O O Hf Hf O O O Hf Hf O O O O O O Hf O O Hf Hf O O O O Hf O O Hf O O O Hf O Hf O O La O O Sm O O O O La La Sm La O Sm O O O O Sm", "tags": "01010001011101111101010101100000111011110001101110110101101000011001101012222211222222211221121212121111111222211221222111212212121221111122111111111111111111111111", "positions_angstrom": [[0.085, 1.847, 6.092], [1.084, 8.179, 9.1], [5.733, 1.923, 8.754], [0.564, 5.51, 11.594], [9.48, 2.924, 5.46], [9.494, 8.159, 6.032], [8.336, 3.964, 6.087], [8.414, 0.097, 10.213], [6.788, 7.422, 5.802], [3.396, 2.9, 11.065], [5.912, 1.68, 10.4], [1.681, 8.868, 11.991], [6.843, 3.628, 5.513], [1.23, 9.058, 10.438], [4.62, 8.264, 11.273], [2.011, 5.938, 14.108], [3.092, 8.06, 11.874], [6.489, 2.934, 11.292], [8.656, 5.58, 5.983], [6.831, 0.359, 10.595], [0.212, 9.227, 6.383], [9.676, 4.914, 10.903], [4.4, 2.756, 8.359], [8.591, 6.114, 10.514], [8.275, 7.118, 6.464], [8.846, 7.403, 9.502], [8.524, 8.964, 9.927], [4.267, 8.167, 5.02], [3.259, 9.254, 5.771], [3.869, 7.798, 8.139], [1.657, 8.867, 5.659], [5.261, 3.991, 5.774], [6.474, 5.017, 13.088], [7.672, 7.489, 13.4], [9.109, 3.962, 12.132], [4.216, 2.88, 5.149], [4.398, 1.525, 11.061], [8.746, 2.078, 15.324], [6.285, 6.676, 13.127], [3.499, 3.387, 9.524], [1.594, 2.156, 5.543], [10.28, 0.24, 5.896], [2.362, 7.375, 8.567], [5.131, 9.542, 12.142], [9.252, 0.299, 11.55], [8.092, 7.309, 8.084], [8.696, 1.345, 9.189], [2.002, 2.452, 11.628], [0.429, 3.338, 13.936], [3.715, 9.208, 7.341], [9.595, 4.204, 13.671], [4.584, 8.165, 9.6], [5.203, 6.975, 5.699], [5.606, 7.032, 11.683], [8.313, 3.641, 7.668], [9.957, 2.109, 16.393], [5.666, 3.681, 12.559], [0.012, 2.103, 7.693], [10.42, 7.091, 9.288], [4.516, 6.73, 7.139], [3.172, 1.799, 5.82], [5.078, 5.465, 5.074], [3.427, 1.845, 7.431], [9.915, 5.802, 13.882], [9.858, 3.788, 9.721], [3.462, 0.288, 5.263], [4.916, 3.97, 7.386], [4.19, 4.026, 11.931], [2.72, 2.276, 16.397], [9.313, 2.744, 8.561], [0.842, 6.254, 13.068], [0.502, 9.185, 8.001], [0.315, 2.362, 20.159], [4.331, 4.102, 22.167], [1.854, 2.347, 23.925], [4.664, 5.852, 23.978], [9.913, 2.345, 23.979], [1.855, 5.849, 23.925], [10.443, 3.935, 18.272], [9.222, 5.637, 18.074], [3.221, 9.349, 22.452], [7.103, 9.35, 23.923], [5.808, 7.598, 23.553], [0.557, 4.094, 23.554], [4.331, 0.6, 22.168], [1.803, 7.6, 21.966], [0.556, 7.596, 23.553], [2.579, 4.184, 18.294], [4.201, 5.624, 16.583], [0.559, 0.595, 23.554], [8.472, 9.348, 22.451], [7.284, 1.921, 16.006], [7.885, 9.336, 15.589], [9.583, 0.596, 22.166], [3.695, 2.25, 18.179], [7.054, 7.595, 21.966], [5.436, 2.768, 13.854], [1.854, 9.347, 23.925], [8.42, 9.17, 20.332], [7.105, 5.851, 23.926], [7.902, 3.955, 18.089], [2.971, 9.38, 20.348], [6.869, 4.148, 19.82], [5.16, 3.691, 18.631], [5.129, 0.829, 17.953], [1.754, 7.588, 19.886], [1.291, 4.166, 19.859], [3.22, 5.851, 22.452], [5.806, 0.598, 23.554], [4.663, 9.348, 23.978], [7.101, 2.347, 23.923], [4.266, 9.487, 18.61], [9.4, 9.443, 18.46], [9.914, 5.846, 23.976], [1.803, 4.098, 21.968], [2.836, 9.707, 15.307], [8.47, 2.345, 22.453], [8.471, 5.846, 22.451], [4.661, 2.352, 23.98], [0.519, 9.147, 19.735], [2.91, 2.241, 20.115], [0.027, 6.092, 16.649], [9.581, 4.094, 22.168], [8.1, 2.558, 20.244], [3.221, 2.35, 22.451], [7.053, 0.598, 21.967], [0.432, 6.076, 19.547], [5.806, 4.1, 23.555], [9.277, 2.246, 18.61], [7.051, 4.1, 21.968], [8.223, 5.715, 20.205], [1.804, 0.6, 21.967], [9.582, 7.597, 22.164], [7.15, 7.668, 19.895], [5.679, 8.928, 19.762], [2.925, 5.796, 20.325], [6.588, 10.496, 16.579], [2.629, 0.356, 18.264], [4.332, 7.6, 22.165], [9.913, 9.346, 23.978], [1.464, 0.583, 19.938], [7.87, 5.903, 16.372], [4.088, 5.625, 18.562], [10.409, 9.064, 16.718], [9.113, 1.115, 14.079], [7.405, 9.858, 13.304], [5.298, 6.966, 14.356], [5.744, 0.068, 14.727], [9.069, 7.491, 15.516], [0.105, 0.687, 18.406], [0.663, 7.862, 12.8], [8.456, 7.617, 18.24], [8.494, 3.648, 14.714], [6.352, 4.369, 15.86], [1.49, 4.363, 16.021], [3.845, 7.72, 15.661], [3.915, 0.636, 13.679], [3.145, 7.602, 18.307], [1.265, 0.289, 16.446], [8.097, 0.428, 18.042], [5.823, 6.037, 19.448], [5.246, 8.862, 16.96], [1.67, 10.316, 12.699], [0.248, 1.533, 12.482]]}, "structure_after_r2SCAN": {"cell_angstrom": [10.5, 10.5, 29.0], "elements": "Si Si O O O O Si Si O Si Si Si O O Si O O O O O Si Si Si O Si Si O O Si Si O Si O O O O O Si Si O O O O O O O O O O O Si O Si O O O Si O O O Si O O O O O O O O Si Si O O O O O O O O Hf Hf O Hf Hf O O Hf O O Hf Hf O O O Hf O O O O O O O Hf O O Hf Hf Hf Hf O O Hf Hf O O O Hf Hf O O O O O O Hf O O Hf Hf O O O O Hf O O Hf O O O Hf O Hf O O La O O Sm O O O O La La Sm La O Sm O O O O Sm", "tags": "01010001011101111101010101100000111011110001101110110101101000011001101012222211222222211221121212121111111222211221222111212212121221111122111111111111111111111111", "positions_angstrom": [[0.085, 1.847, 6.092], [1.06, 8.135, 9.076], [5.733, 1.923, 8.754], [0.602, 5.399, 11.54], [9.48, 2.924, 5.46], [9.494, 8.159, 6.032], [8.336, 3.964, 6.087], [8.359, 0.001, 10.115], [6.788, 7.422, 5.802], [3.461, 2.787, 11.056], [5.892, 1.478, 10.333], [1.666, 8.705, 11.988], [6.843, 3.628, 5.513], [1.176, 8.955, 10.455], [4.618, 8.112, 11.252], [2.016, 5.784, 14.056], [3.08, 7.914, 11.848], [6.596, 2.581, 11.312], [8.656, 5.58, 5.983], [6.741, 0.106, 10.32], [0.212, 9.227, 6.383], [9.701, 4.819, 10.892], [4.4, 2.756, 8.359], [8.627, 6.024, 10.501], [8.275, 7.118, 6.464], [8.874, 7.313, 9.485], [8.604, 8.872, 9.91], [4.267, 8.167, 5.02], [3.259, 9.254, 5.771], [3.869, 7.798, 8.139], [1.657, 8.867, 5.659], [5.261, 3.991, 5.774], [6.694, 4.77, 12.82], [7.648, 7.255, 13.258], [9.182, 3.772, 12.066], [4.216, 2.88, 5.149], [4.384, 1.373, 10.982], [8.759, 1.716, 15.251], [6.316, 6.366, 13.0], [3.486, 3.342, 9.532], [1.594, 2.156, 5.543], [10.28, 0.24, 5.896], [2.362, 7.375, 8.567], [5.152, 9.375, 12.104], [9.054, 0.219, 11.521], [8.092, 7.309, 8.084], [8.695, 1.325, 9.181], [2.089, 2.393, 11.69], [0.433, 3.122, 13.909], [3.715, 9.208, 7.341], [9.586, 3.961, 13.64], [4.595, 8.108, 9.587], [5.203, 6.975, 5.699], [5.544, 6.83, 11.631], [8.313, 3.641, 7.668], [9.94, 1.705, 16.345], [5.803, 3.448, 12.497], [0.012, 2.103, 7.693], [10.435, 7.0, 9.198], [4.516, 6.73, 7.139], [3.172, 1.799, 5.82], [5.078, 5.465, 5.074], [3.427, 1.845, 7.431], [9.91, 5.564, 13.794], [9.919, 3.752, 9.684], [3.462, 0.288, 5.263], [4.916, 3.97, 7.386], [4.35, 3.864, 11.882], [2.833, 1.75, 16.115], [9.313, 2.744, 8.561], [0.833, 6.089, 13.031], [0.502, 9.185, 8.001], [0.266, 1.749, 20.035], [4.248, 3.469, 22.003], [1.771, 1.714, 23.761], [4.58, 5.219, 23.815], [9.83, 1.712, 23.815], [1.771, 5.216, 23.761], [10.362, 3.382, 18.23], [9.172, 5.049, 17.944], [3.137, 8.716, 22.288], [7.02, 8.717, 23.759], [5.725, 6.965, 23.389], [0.474, 3.461, 23.39], [4.248, -0.033, 22.004], [1.72, 6.966, 21.802], [0.473, 6.962, 23.389], [2.509, 3.557, 18.162], [3.972, 5.004, 16.41], [0.476, -0.038, 23.39], [8.388, 8.715, 22.288], [7.305, 1.49, 15.916], [7.828, 9.002, 15.442], [9.5, -0.037, 22.003], [3.63, 1.665, 18.002], [6.97, 6.962, 21.802], [5.509, 2.62, 13.838], [1.771, 8.714, 23.761], [8.331, 8.557, 20.178], [7.022, 5.217, 23.762], [7.846, 3.364, 17.96], [2.912, 8.788, 20.169], [6.798, 3.538, 19.656], [5.099, 3.114, 18.412], [5.092, 0.284, 17.91], [1.698, 7.003, 19.726], [1.22, 3.568, 19.731], [3.136, 5.218, 22.288], [5.723, -0.035, 23.39], [4.579, 8.715, 23.814], [7.018, 1.714, 23.76], [4.211, 8.917, 18.433], [9.329, 8.881, 18.38], [9.831, 5.213, 23.812], [1.72, 3.465, 21.805], [2.792, 9.283, 15.094], [8.387, 1.712, 22.289], [8.387, 5.213, 22.287], [4.577, 1.718, 23.816], [0.458, 8.555, 19.6], [2.866, 1.625, 19.963], [-0.012, 5.479, 16.528], [9.498, 3.461, 22.004], [8.014, 1.948, 20.101], [3.137, 1.717, 22.288], [6.97, -0.036, 21.803], [0.374, 5.511, 19.426], [5.722, 3.466, 23.391], [9.228, 1.674, 18.503], [6.968, 3.466, 21.805], [8.141, 5.108, 20.05], [1.72, -0.033, 21.803], [9.498, 6.964, 22.0], [7.08, 7.044, 19.727], [5.597, 8.268, 19.565], [2.87, 5.19, 20.157], [6.528, 10.056, 16.488], [2.555, -0.197, 18.046], [4.249, 6.967, 22.001], [9.83, 8.712, 23.814], [1.424, -0.011, 19.769], [7.787, 5.349, 16.312], [3.997, 5.041, 18.407], [10.336, 8.491, 16.613], [9.226, 0.735, 14.058], [7.391, 9.614, 13.21], [5.361, 6.424, 14.282], [5.71, -0.174, 14.662], [8.921, 7.046, 15.451], [0.033, 0.1, 18.274], [0.648, 7.7, 12.795], [8.405, 7.058, 18.077], [8.489, 3.271, 14.607], [6.254, 3.84, 15.845], [1.612, 3.956, 15.898], [3.682, 7.19, 15.404], [3.847, 0.428, 13.762], [3.089, 7.011, 18.138], [1.083, -0.207, 16.182], [8.041, -0.117, 17.936], [5.773, 5.428, 19.205], [5.179, 8.401, 16.758], [1.65, 10.154, 12.69], [0.229, 1.386, 12.348]]}, "notes_on_the_results": {"known_limit": "Where our DFT code holds a lanthanide's 4f shell in the core, it uses pslibrary's PAW files with an added f projector. That projector was set by agreement with VASP, so a repeat in VASP isn't wholly independent. "}, "run_times": ["melt and quench of 2 cells with the learned potential PET-MAD, 64 runs (164 atoms): 2,513 to 6,662 s each on 4 vCPUs (AMD EPYC, Intel Xeon).", "r²SCAN relaxation in our DFT code, 128 runs (164 atoms): 166 to 1,082 s each on 16 vCPUs (AMD EPYC, Intel Xeon).", "HSE06 single point in our DFT code, 4 runs (164 atoms): 564 to 1,004 s each on 16 vCPUs (AMD EPYC, Intel Xeon)."]}